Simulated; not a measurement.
{"formula": "Ca4P", "space_group": "Pm-3m", "property": "Bader charges", "method": {"name": "r²SCAN+rVV10, with Bader's analysis of the density", "program": "our DFT code", "known_error": "In our tests on over 100 crystals, our DFT code's and VASP's mean charges of an element differed by 0.01 e in the median, and by about 0.3 e at most, in perchlorates, where our DFT code's match a calculation with all the electrons."}, "notes": ["Sites are numbered by element in the order of the structure's list, and are given only where an element's atoms differ by 0.05 e or more.", "A Bader charge is not an oxidation state: in a salt it's usually smaller, and in an alloy it also counts how the atoms share the space.", "Our own script averages the atoms' charges, and gives any maximum of the density on a bond between two like atoms of a non-metal or metalloid to those atoms.", "Electrons between the atoms, as in an electride, count as an atom's unless the density has a maximum there."], "caution": "The crystal's structure or ground state is in some doubt; see the notes after the results.", "values": {"mean_charges_e": {"Ca": 0.59, "P": -2.34}, "charges_of_unlike_sites_e": {"Ca1": -1.42, "Ca2": 1.26}, "mean_basin_volumes_Å3": {"Ca": 33.9, "P": 45.4}}, "structure": {"cell": {"a": 5.658}, "sites": [["Ca", "1a", 0, 0, 0], ["Ca", "3c", 0, 0.5, 0.5], ["P", "1b", 0.5, 0.5, 0.5]], "relaxed_in": "r²SCAN+rVV10", "starting_structure": "a calculated one from the Alexandria database"}, "ground_state": {"method": "r²SCAN+rVV10", "program": "our DFT code", "energy_above_hull_meV_per_atom": 123, "magnetic_order": "ferromagnetic", "kind_of_order_is_decided_in_this_method": false}, "notes_on_the_results": {"notes": ["The remaining notes are on the crystal's structure and ground state.", "The magnetic order is undecided, since a rougher run with opposed spins, which are slight within the atomic spheres, ended near or below parallel spins and wasn't followed up. DFT often gives a metal weak moments that the real one lacks, so this one's may not be real."]}, "run_times": {"this_property": ["Our DFT code, r²SCAN+rVV10 single point with Bader charges (5 atoms, 500 k-points, spin-polarised): 28 s on 4 vCPUs (AMD EPYC)."]}}